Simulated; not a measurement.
{"formula": "BaC2S2O6F6", "space_group": "C2/c", "property": "large polarons", "method": {"name": "r²SCAN+rVV10, by Fröhlich's model and Feynman's solution of it, from the band masses, the Born charges and the vibrations at Γ, with the response to a field in r²SCAN", "program": "dft", "known_error": "In our tests on six simple semiconductors and halides, the electrons' coupling lay within 20% of the value that follows from measurements in five (listed by Devreese, arXiv:cond-mat/0004497) and was half of it in CuCl (whose measured phonon we took from memory), and holes, edges of d or f bands and compounds of Pb, Bi or Po weren't tested."}, "notes": ["Masses are in electron masses, at the polar phonons' energy from each band edge, and α is the Fröhlich coupling. The model leaves out short-range forces, which can trap a carrier whatever its α.", "Here k is in the reciprocal vectors of the cell that is given.", "The remaining notes are on the crystal's structure and ground state.", "The gap in r²SCAN+rVV10 is typically 20 to 30% too narrow, by our tests."], "caution": "Some of these results are doubtful; see the notes after them.", "structure": {"cell": {"a": 21.574, "b": 4.755, "c": 9.532, "beta": 108.65}, "sites": [["Ba", "4e", 0, 0.0568, 0.25], ["C", "8f", 0.1706, 0.3321, 0.5618], ["S", "8f", 0.0896, 0.4883, 0.5377], ["O", "8f", 0.05, 0.2455, 0.5509], ["O", "8f", 0.0695, 0.4091, 0.885], ["O", "8f", 0.0992, 0.3003, 0.1509], ["F", "8f", 0.1622, 0.1147, 0.4681], ["F", "8f", 0.1976, 0.2405, 0.6994], ["F", "8f", 0.2098, 0.4807, 0.0301]], "relaxed_in": "r²SCAN+rVV10", "starting_structure": "a measured one from the Crystallography Open Database"}, "values": {"electron_frohlich_coupling": 7.77, "electron_polaron_binding_meV": null, "electron_polaron_mass_m_e": null, "hole_frohlich_coupling": 18.8, "hole_polaron_binding_meV": null, "hole_polaron_mass_m_e": null, "mean_longitudinal_polar_phonon_meV": 36}, "ground_state": {"method": "r²SCAN+rVV10", "program": "dft", "energy_above_hull_meV_per_atom": 118, "magnetic_order": "none"}, "notes_on_the_results": {"notes": ["ε∞ is 2.24 and ε₀ is 4.30, and 1/ε∞ − 1/ε₀, as a mean over directions, is 0.212. The longitudinal polar modes that screen most lie between 16 and 159 meV. One mean stands for them only roughly.", "Electrons, at a point near k = (0, 0.05, 0): the conductivity mass is 2.6, and α uses ⟨√m⟩² = 2.8. Summed over the polar modes, α is 7.77, and with a mean phonon of 36 meV the length √(ħ/2mω) is 6.2 Å. The polaron is bound by 333 meV, and its mass is 130. With the band's anisotropy, the coupling is taken to add to the polaron's mass as α = 8.64 would in a round band. The polaron's binding and mass count as no value, since so strongly coupled a carrier may well trap itself and hop, which a large polaron's model doesn't describe.", "Holes, at the zone-boundary point k = (1, 0, 0): the conductivity mass is 8.3, and α uses ⟨√m⟩² = 18. Summed over the polar modes, α is 18.84, and with a mean phonon of 37 meV the length √(ħ/2mω) is 2.4 Å. The polaron is bound by 1480 meV, and its mass is 240000. With the band's anisotropy, the coupling is taken to add to the polaron's mass as α = 35.10 would in a round band. By direction and band, the masses run from about 2.8 to 160 or more, so one mass stands for them only roughly. The polaron's binding and mass count as no value, since so strongly coupled a carrier may well trap itself and hop, which a large polaron's model doesn't describe.", "The lowest vibration at Γ, at 25 cm⁻¹, is too near zero to tell whether the crystal would distort.", "The remaining notes are on the crystal's structure and ground state.", "The crystal's relaxation moved far from the starting structure.", "Its volume ends 9% smaller than in the measured structure from which it began. The calculation leaves out thermal and zero-point expansion."]}, "run_times": {"this_property": ["r²SCAN+rVV10 finite-difference Γ-point phonons with their ground state (34 atoms, 24 k-points): 6.2 min on 16 vCPUs (AMD EPYC).", "r²SCAN DFPT permittivity and Born charges with their ground state (34 atoms, 24 k-points, further k-points of its own for the field's response): 24 s on 16 vCPUs (AMD EPYC).", "r²SCAN+rVV10 single point with band energies, 3 runs (34 atoms, 24 k-points): from 7 s (bands at 1 k-point) to 41 s (bands at 196 k-points) on 16 vCPUs (AMD EPYC), summing to 77 s.", "Together these used 2.1 vCPU-hours."]}}